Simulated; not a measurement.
{"material": "amorphous Si₂N₂O", "defect": "Tl in place of Si", "method": "These results are calculated by density functional theory, in the hybrid HSE06 unless a key names another functional. The film is modelled by 6 periodic cells, with no surface, which were chosen from 32 for a low energy, a wide gap and few dangling bonds. First the learned potential PET-MAD-S 1.6 quenched 1 from the melt at about 60 K/ps, with springs to keep hot anions from pairing; learned NEP potentials quenched 5 from the melt at about 4 K/ps and a chosen density, with springs against gas molecules, and the learned PET-MAD-S 1.6 annealed those. r²SCAN then aged each by keeping whichever of over 100 local disturbances lowered it, and r²SCAN+rVV10 relaxed it to zero stress. Plain r²SCAN then relaxed its atoms once more. Each site is a random Si atom of a cell. The film only relaxes about the defect, and isn't melted or annealed with it, so an impurity that was there during growth may be bonded otherwise. Our plane-wave PAW DFT code relaxed each charge at fixed volume and spin, first in r²SCAN (500 eV) from distorted starts and from the neighbouring charges' structures, and then in HSE06 (450 eV) from the best of those, at the k-point (¼, ¼, ¼), with Γ too for the band edges. Spin–orbit coupling and zero-point motion are left out. Charged cells have Kumagai and Oba's correction, and vertical levels that of Gake et al., both in our own code, with the film's dielectric constants from perturbation theory in r²SCAN, at Γ in one to three of its cells.", "known_error": "In our tests, mostly on vacancies, H and main-group guests in oxides and nitrides, a site's thermodynamic level in HSE06 moved by 0.05 eV in VASP at the same structures (root mean square), by 0.2 in a cell four times as large, and by 0.2 with 60% more starts, which moved a mean of six sites by 0.1. Most hardly moved, and a few by 1 eV or more. Those starts moved HSE06's vertical levels by 0.4 eV, and formation energies in both HSE06 and r²SCAN by 0.2, apart from two sites in Si₃N₄. Where we compared them, HSE06's gaps of such cells lay from about 1.5 eV under measured ones (SiO₂ and AlN) to about 1 over (Nb₂O₅), so whether a level near an edge is in a real film's gap isn't settled.", "check_against_measurements": "We found no measured level of an identified defect in an amorphous nitride. In HSE06, eleven vertical levels in amorphous oxides were 0.9 eV from measured absorption, photoemission and detrapping energies (root mean square), which misses our bar of 0.6, though an absorption also has the attraction that these leave out. The error in a change was 1.2 eV, against 2.1 for predicting none. HSE06's thermodynamic levels in two silicate glasses failed against redox potentials in melts: under 80% of pairs were in order, and changes were worse than predicting none. A melt compensates each charge and these cells don't, and the errors follow the defect's charge, by about 1 eV for each unit.", "definitions": "A level is the Fermi level at which two relaxed charges are equal in energy, whatever barrier lies between them. A vertical level keeps the atoms of its first charge, and has no attraction between electron and hole. Each method's edges are its own highest filled and lowest empty levels of the same cell with nothing added. They can be tail states, and they and the film's own traps can lie on the miscoordinated atoms that a fast quench leaves. U is the level at which a charge gains an electron less that at which it loses one. It is given only at sites where every carrier is on or beside the defect, and the spin on the Tl changes in both steps with no bond between anions made or broken, so its mean needn't be the difference of the mean levels. A carrier counts as spread if under about half of it lies in a sphere of 15 atoms' volume. So small a cell can't hold a shallow, hydrogen-like state. A state with no unpaired electron is spin-restricted. Each method has its own state of each charge, which is the lowest that it found, except that one with a spread carrier has to be 0.7 eV lower to count, and one with a carrier trapped elsewhere 0.5 eV. Charges that weren't tried can be lower, as the film itself can trap further carriers. A bond is any contact within 0.45 Å of the covalent radii's sum that no third atom bridges at over 80°. Formation energies have the Fermi level at the method's own valence edge, and exchange atoms with hcp Tl and Si. They leave out what the glass itself gained, where undoing the defect shows a gain. If the Tl held all the change, its formal valence would be the charge plus 4. An atom's spin or share is that in its Voronoi cell.", "charges_tried": ["0", "−1", "−2"], "charges_left_out_as_too_large_for_the_cell": ["−3"], "site": "2 of 6", "place_angstrom": [3.39, 7.29, 6.86], "bonds_of_the_Si_that_was_there_in_r2scan": "N at 1.69, N at 1.74, N at 1.75, N at 1.75 Å", "the_host_cells_atoms_by_number_of_bonds_in_r2scan": {"N": {"3": 44}, "O": {"2": 21, "3": 1}, "Si": {"4": 43, "5": 1}}, "structure_before_relaxing_made_from_the_r2scan_host": {"lattice_angstrom": [[11.263, -0.016, 0.034], [-0.017, 10.903, 0.056], [0.034, 0.056, 10.665]], "positions_angstrom": {"N1": [6.02, 0.72, 3.54], "N2": [8.65, 7.94, 7.77], "N3": [4.71, 7.51, 4.01], "N4": [7.74, 3.04, 8.18], "N5": [6.32, 3.41, 5.76], "N6": [2.37, 7.29, 5.45], "N7": [6.5, 10.7, 0.97], "N8": [9.62, 5.68, 1.91], "N9": [10.69, 3.6, 8.2], "N10": [6.73, 6.62, 5.93], "N11": [1.25, 10.53, 1.09], "N12": [2.36, 8.03, 0.31], "N13": [1.79, 3.39, 8.07], "N14": [4.74, 6.95, 9.86], "N15": [2.64, 7.97, 8.29], "N16": [6.69, 5.69, 8.48], "N17": [4.61, 8.49, 6.54], "N18": [7.08, 6.24, 0.83], "N19": [3.99, 10.61, 2.2], "N20": [11.16, 1.14, 9.6], "N21": [6.16, 3.87, 10.51], "N22": [10.05, 3.63, 3.53], "N23": [0.13, 8.1, 6.72], "N24": [7.45, 0.67, 6.04], "N25": [9.88, 1.01, 4.5], "N26": [3.45, 3.3, 0.99], "N27": [0.91, 2.76, 0.24], "N28": [10.05, 10.53, 7.37], "N29": [9.3, 9.41, 5.38], "N30": [0.41, 9.38, 9.29], "N31": [7.08, 8.58, 10.02], "N32": [9.05, 10.04, 9.87], "N33": [0.37, 3.45, 5.36], "N34": [3.88, 5.75, 7.33], "N35": [4.93, 4.99, 4.56], "N36": [2.87, 6.47, 2.73], "N37": [0.07, 6.18, 4.13], "N38": [4.34, 9.75, 10.13], "N39": [4.14, 2.52, 3.79], "N40": [4.3, 4.11, 8.98], "N41": [4.5, 10.82, 5.25], "N42": [9.05, 2.83, 6.14], "N43": [6.81, 9.15, 4.66], "N44": [0.33, 7.7, 1.61], "O45": [0.87, 5.58, 6.73], "O46": [2.13, 9.99, 6.81], "O47": [8.67, 4.71, 10.08], "O48": [5.34, 8.25, 1.4], "O49": [2.15, 9.01, 3.32], "O50": [10.62, 1.09, 1.84], "O51": [9.45, 7.24, 10.31], "O52": [1.65, 5.37, 0.57], "O53": [4.24, 11.06, 7.78], "O54": [6.55, 0.19, 8.98], "O55": [9.15, 7.69, 3.39], "O56": [7.66, 3.94, 2.01], "O57": [3.64, 3.22, 6.32], "O58": [5.13, 4.85, 2.14], "O59": [8.9, 5.35, 7.1], "O60": [8.79, 10.11, 2.89], "O61": [8.21, 1.54, 2.19], "O62": [2.38, 0.68, 3.57], "O63": [4.5, 1.57, 9.88], "O64": [5.68, 2.27, 1.63], "O65": [7.86, 5.13, 4.17], "O66": [1.39, 3.97, 2.74], "Si67": [9.17, 3.78, 7.54], "Si68": [4.98, 9.83, 1.1], "Si69": [5.76, 7.96, 5.31], "Si70": [3.78, 10.08, 6.59], "Si71": [7.27, 4.25, 9.29], "Si72": [7.35, 10.28, 10.2], "Si73": [10.47, 6.95, 2.75], "Si74": [2.31, 10.43, 2.49], "Si75": [4.16, 0.69, 3.67], "Si76": [7.44, 2.35, 6.53], "Si77": [3.55, 8.22, 9.74], "Si78": [7.74, 6.49, 7.34], "Si79": [1.84, 6.79, 1.35], "Si80": [8.65, 8.37, 9.45], "Si81": [8.77, 5.95, 0.44], "Si82": [2.97, 7.76, 3.92], "Si83": [6.52, 4.7, 1.21], "Si84": [4.6, 3.12, 10.29], "Si85": [6.26, 10.78, 5.0], "Si86": [4.7, 3.4, 5.12], "Si87": [1.82, 3.86, 1.15], "Si88": [8.44, 8.99, 4.02], "Si89": [8.8, 4.58, 2.96], "Si90": [10.44, 10.63, 9.03], "Si91": [3.3, 4.08, 7.65], "Si92": [0.54, 2.77, 9.19], "Si93": [6.69, 1.04, 2.08], "Si94": [9.17, 0.13, 5.87], "Si95": [4.92, 0.19, 9.16], "Si96": [4.42, 5.98, 3.3], "Si97": [4.96, 5.7, 8.7], "Si98": [6.57, 5.06, 5.15], "Si99": [0.39, 1.11, 0.57], "Si100": [9.43, 0.71, 2.86], "Si101": [6.05, 7.44, 0.16], "Si102": [0.29, 4.42, 3.88], "Si103": [0.62, 4.0, 6.96], "Si104": [0.92, 8.96, 0.34], "Si105": [0.73, 6.83, 5.68], "Si106": [1.29, 8.92, 7.8], "Si107": [9.85, 8.82, 6.84], "Si108": [4.48, 3.11, 2.29], "Si109": [10.15, 2.64, 4.91], "Tl110": [3.39, 7.29, 6.86]}}, "gap_in_hse06_ev": 4.63, "gap_in_r2scan_ev": 3.67, "levels": [{"charges": "0/−1", "above_valence_edge_in_hse06_ev": 0.93, "below_conduction_edge_in_hse06_ev": 3.69, "above_valence_edge_in_r2scan_ev": 0.44, "notes_on_hse06": ["Here the spin changes on the atoms beside the Tl, and hardly on the Tl itself."]}, {"charges": "−1/−2", "above_valence_edge_in_hse06_ev": 4.27, "below_conduction_edge_in_hse06_ev": 0.35, "above_valence_edge_in_r2scan_ev": 3.52, "notes_on_hse06": ["Here a carrier lies mainly on the film's atoms beyond the defect's first neighbours at charge −2, in a trap that the film has anyway or that the defect made."]}], "vertical_levels": [{"from_charge": "0", "to_charge": "−1", "above_valence_edge_in_hse06_ev": 2.02, "below_conduction_edge_in_hse06_ev": 2.61}, {"from_charge": "−1", "to_charge": "0", "above_valence_edge_in_hse06_ev": 0.17, "below_conduction_edge_in_hse06_ev": 4.45}], "states_in_hse06": [{"charge": "0", "unpaired_electrons": 1, "carriers": "on or beside the defect", "lowest_of_the_charges_tried_at_fermi_levels": "below 0.93 eV", "formation_energy_in_r2scan_ev": 8.73, "bonds_of_the_added_Tl": "N at 1.95, N at 2.06, N at 2.18, N at 2.30 Å", "atoms_with_most_spin": [{"atom": "N15", "spin": 0.71, "from_the_added_atom_angstrom": 2.3, "bonds": "Si at 1.72, Si at 1.72, Tl at 2.30 Å"}, {"atom": "N12", "spin": 0.12, "from_the_added_atom_angstrom": 4.6, "bonds": "Si at 1.69, Si at 1.70, Si at 1.72 Å"}], "other_minima": [{"uncorrected_energy_over_this_in_hse06_ev": 0.32, "unpaired_electrons": 1}, {"uncorrected_energy_over_this_in_hse06_ev": 0.44, "unpaired_electrons": 1}], "unpaired_electrons_tried_in_either_method": [1], "starts": {"HSE06": 3, "r²SCAN": 15}, "largest_force_ev_per_angstrom": 0.03, "relaxed_positions_of_atoms_that_moved_over_0.15_angstrom": {"N6": [2.09, 7.54, 5.11], "N15": [2.59, 8.04, 8.44], "N17": [4.82, 8.7, 6.59], "N34": [3.95, 5.37, 7.48], "N40": [4.31, 3.89, 9.14], "O49": [2.22, 9.04, 2.99], "O57": [3.76, 2.95, 6.42], "O63": [4.53, 1.44, 10.04], "Si74": [2.36, 10.52, 2.36], "Si82": [2.95, 7.83, 3.72], "Si84": [4.68, 2.98, 10.48], "Si91": [3.37, 3.79, 7.76], "Si97": [4.94, 5.51, 8.84], "Tl110": [3.44, 7.02, 6.57]}}, {"charge": "−1", "unpaired_electrons": 0, "lowest_of_the_charges_tried_at_fermi_levels": "above 0.93 eV and below 4.27 eV", "formation_energy_in_r2scan_ev": 9.17, "correction_included_in_hse06_ev": 0.11, "bonds_of_the_added_Tl": "N at 1.98, N at 2.08, N at 2.15, N at 2.16 Å", "unpaired_electrons_tried_in_either_method": [0], "starts": {"HSE06": 1, "r²SCAN": 8}, "largest_force_ev_per_angstrom": 0.013, "relaxed_positions_of_atoms_that_moved_over_0.15_angstrom": {"N6": [2.14, 7.45, 5.14], "N15": [2.55, 7.97, 8.46], "N17": [4.87, 8.76, 6.56], "N34": [4.02, 5.35, 7.4], "N40": [4.31, 3.89, 9.13], "O49": [2.2, 9.06, 3.11], "O57": [3.76, 2.93, 6.4], "O63": [4.53, 1.44, 10.04], "Si82": [2.96, 7.83, 3.77], "Si84": [4.68, 2.97, 10.46], "Si91": [3.39, 3.8, 7.73], "Si97": [4.95, 5.51, 8.81], "Tl110": [3.47, 7.12, 6.72]}}, {"charge": "−2", "unpaired_electrons": 1, "carriers": "some trapped elsewhere in the film", "lowest_of_the_charges_tried_at_fermi_levels": "above 4.27 eV", "formation_energy_in_r2scan_ev": 12.69, "correction_included_in_hse06_ev": 0.7, "bonds_of_the_added_Tl": "N at 1.98, N at 2.08, N at 2.17, N at 2.19 Å", "atoms_with_most_spin": [{"atom": "Si96", "spin": 0.56, "from_the_added_atom_angstrom": 3.7, "bonds": "N at 1.76, N at 1.76, N at 1.79, O at 2.03 Å"}], "unpaired_electrons_tried_in_either_method": [1], "starts": {"HSE06": 2, "r²SCAN": 12}, "largest_force_ev_per_angstrom": 0.029, "relaxed_positions_of_atoms_that_moved_over_0.15_angstrom": {"N3": [4.58, 7.71, 4.23], "N6": [2.06, 7.44, 5.18], "N15": [2.53, 7.93, 8.48], "N17": [4.91, 8.79, 6.73], "N34": [3.99, 5.38, 7.43], "N36": [3.0, 6.56, 2.67], "N40": [4.33, 3.87, 9.12], "O49": [2.11, 9.09, 3.18], "O53": [4.18, 11.21, 7.82], "O57": [3.72, 3.02, 6.35], "O58": [5.17, 4.63, 2.13], "O63": [4.53, 1.41, 10.03], "Si69": [5.77, 8.12, 5.4], "Si84": [4.69, 2.94, 10.45], "Si91": [3.39, 3.82, 7.73], "Si96": [4.66, 6.24, 3.26], "Si97": [4.94, 5.51, 8.82], "Tl110": [3.46, 7.14, 6.69]}}]}